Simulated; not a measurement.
{"formula": "Pd4Pt5", "space_group": "Immm", "property": "Bader charges", "method": {"name": "r²SCAN, with Bader's analysis of the density", "program": "our DFT code", "known_error": "In our tests on over 100 crystals, our DFT code's and VASP's mean charges of an element differed by 0.01 e in the median, and by about 0.3 e at most, in perchlorates, where our DFT code's match a calculation with all the electrons."}, "notes": ["A Bader charge is not an oxidation state: in a salt it's usually smaller, and in an alloy it also counts how the atoms share the space.", "Our own script averages the atoms' charges, and gives any maximum of the density on a bond between two like atoms of a non-metal or metalloid to those atoms.", "Electrons between the atoms, as in an electride, count as an atom's unless the density has a maximum there.", "The values leave out spin–orbit coupling."], "caution": "The crystal's structure or ground state is in some doubt; see the notes after the results.", "values": {"mean_charges_e": {"Pd": 0.09, "Pt": -0.07}, "mean_basin_volumes_Å3": {"Pd": 14.2, "Pt": 15.8}}, "structure": {"cell": {"a": 2.766, "b": 8.345, "c": 11.771}, "sites": [["Pd", "4g", 0, 0.3348, 0], ["Pd", "4i", 0, 0, 0.3347], ["Pt", "2a", 0, 0, 0], ["Pt", "8l", 0, 0.3322, 0.3328]], "relaxed_in": "r²SCAN", "starting_structure": "a calculated one from the Alexandria database"}, "ground_state": {"method": "r²SCAN", "program": "our DFT code", "energy_above_hull_meV_per_atom": 12, "magnetic_order": "ferromagnetic", "kind_of_order_is_decided_in_this_method": false}, "notes_on_the_results": {"notes": ["The remaining notes are on the crystal's structure and ground state.", "The magnetic order is undecided, since the lowest states are too close to rank with confidence. DFT often gives a metal weak moments that the real one lacks, so this one's may not be real.", "Spin–orbit coupling takes the ground state's largest spin moment from 0.30 to 0.12 μB."]}, "run_times": {"this_property": ["Our DFT code, r²SCAN single point with Bader charges (18 atoms, 324 k-points, spin-polarised): 2.1 min on 16 vCPUs (AMD EPYC)."]}}